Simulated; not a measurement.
{"formula": "SrCa2BN3", "space_group": "P4/mmm", "property": "Seebeck coefficient against doping and temperature", "of": {"carriers": "electrons"}, "method": {"name": "Boltzmann equation at a constant relaxation time, on HSE06's bands with spin–orbit coupling, as our own script fitted them to its levels and r²SCAN's", "program": "The DFT code and BoltzTraP2 26.3.1", "known_error": "In our tests on 16 doped crystals with gaps under 1 eV in r²SCAN, it missed 66 measured coefficients by 20 μV/K in the median, and nine in ten by under 70. Our checks add no k-points between the lines that a note describes, so a value can occasionally be off by several times what they show, above all where many bands cross near an edge, as in a supercell."}, "notes": ["Each mass is that of one parabolic band with as many electrons and the same conductivity or Seebeck coefficient. Those are of the electrons alone, and count the undoped crystal's own among them.", "The values without an axis are for grains of all orientations side by side.", "While one sign of carrier conducts, the coefficient depends on how the relaxation time changes with energy, and not on its length. The second set of values has scattering in proportion to the density of states, which in doped crystals missed measurements by more, nearly always falling short, and sometimes had the wrong sign.", "The highest power factor is sought among the dopings of 10¹⁷ to 10²¹ per cm³ that give the coefficient the carriers' own sign, and leave the Fermi level within 0.5 eV of the gap.", "Doping only moves the Fermi level in the static crystal's bands, which is crude at 10²¹ per cm³. Phonon drag and polarons are left out, and whether the crystal can be so doped or so heated isn't calculated."], "caution": "Some of these results are doubtful; see the notes after them.", "values": {"net_doping_per_cm3": [1e+18, 1e+19, 1e+20, 1e+21], "seebeck_coefficient_microvolt_per_K": {"300 K": [-374, -187, -56, null], "600 K": [-465, -270, -105, null], "900 K": [-444, -322, -145, null]}, "seebeck_coefficient_with_scattering_by_density_of_states_microvolt_per_K": {"300 K": [-328, -146, -30, null], "600 K": [-414, -222, -64, null], "900 K": [-446, -269, -94, null]}, "seebeck_coefficient_by_axis_microvolt_per_K": {"a": {"300 K": [-375, -187, -56, null], "600 K": [-466, -272, -106, null], "900 K": [-407, -324, -148, null]}, "c": {"300 K": [-374, -186, -54, null], "600 K": [-463, -269, -102, null], "900 K": [-507, -319, -140, null]}}, "conductivity_over_relaxation_time_1e18_per_ohm_m_s": {"300 K": [0.07, 0.69, 6.2, null], "600 K": [0.066, 0.66, 6.0, null], "900 K": [0.073, 0.62, 5.8, null]}, "conductivity_over_relaxation_time_by_axis_1e18_per_ohm_m_s": {"a": {"300 K": [0.062, 0.62, 5.7, null], "600 K": [0.06, 0.59, 5.5, null], "900 K": [0.068, 0.56, 5.3, null]}, "c": {"300 K": [0.084, 0.83, 7.4, null], "600 K": [0.079, 0.78, 7.1, null], "900 K": [0.082, 0.73, 6.7, null]}}, "undoped_seebeck_coefficient_microvolt_per_K": {"600 K": -229, "900 K": -148}, "undoped_seebeck_coefficient_with_scattering_by_density_of_states_microvolt_per_K": {"600 K": -692, "900 K": -470}, "undoped_seebeck_coefficient_by_axis_microvolt_per_K": {"a": {"600 K": -4, "900 K": 15}, "c": {"600 K": -848, "900 K": -605}}, "undoped_conductivity_over_relaxation_time_1e18_per_ohm_m_s": {"600 K": 0.0011, "900 K": 0.033}, "undoped_conductivity_over_relaxation_time_by_axis_1e18_per_ohm_m_s": {"a": {"600 K": 0.0012, "900 K": 0.036}, "c": {"600 K": 0.00089, "900 K": 0.026}}, "undoped_carriers_of_each_sign_per_cm3": {"600 K": 1.1e+16, "900 K": 3.5e+17}, "fermi_level_above_the_conduction_band_bottom_eV": {"300 K": [-0.05, 0.03, 0.18, null], "600 K": [-0.15, -0.02, 0.17, null], "900 K": [-0.27, -0.09, 0.15, null]}, "conductivity_mass_in_electron_masses": {"300 K": [0.4, 0.41, 0.45, null], "600 K": [0.43, 0.43, 0.47, null], "900 K": [0.45, 0.46, 0.49, null]}, "seebeck_mass_in_electron_masses": {"300 K": [0.4, 0.4, 0.41, null], "600 K": [0.4, 0.4, 0.41, null], "900 K": [0.41, 0.41, 0.42, null]}, "highest_power_factor_over_relaxation_time_1e10_W_per_m_K2_s": {"300 K": 2.6, "600 K": 6.9, "900 K": 12}, "doping_at_that_power_factor_per_cm3": {"300 K": 2e+19, "600 K": 6e+19, "900 K": 1e+20}, "seebeck_coefficient_at_that_power_factor_microvolt_per_K": {"300 K": -133, "600 K": -138, "900 K": -142}, "gap_of_these_bands_eV": 0.87}, "structure": {"cell": {"a": 3.679, "c": 8.175}, "sites": [["Sr", "1a", 0, 0, 0], ["Ca", "2h", 0.5, 0.5, 0.2771], ["B", "1b", 0, 0, 0.5], ["N", "1c", 0.5, 0.5, 0], ["N", "2g", 0, 0, 0.3351]], "relaxed_in": "r²SCAN", "starting_structure": "a calculated one, made by putting other elements into a structure from the Materials Project or the Crystallography Open Database and relaxing it with the learned potential PET-OMat"}, "ground_state": {"method": "r²SCAN", "program": "dft", "energy_above_hull_meV_per_atom": 44, "magnetic_order": "none"}, "notes_on_the_results": {"notes": ["The bands are r²SCAN's, corrected by a fit to HSE06's own levels at 63 k-points. Near the edges the fit misses a point that is left out of it by about 1 meV, on average.", "The bands have a gap of 0.87 eV, against a gap of 0.46 eV in r²SCAN with spin–orbit coupling.", "Within 0.3 eV of their bottom, the conduction bands have minima at Γ (one valley).", "The sums count the calculated bands' states within 1.2 eV of the band edges, with BoltzTraP2's limit on the Fermi function's argument (fd._FD_XMAX) set to 60. For the second set, our script finds the mean squared velocity at each energy in bins of 0.005 meV, on up to eight randomly shifted k-meshes.", "BoltzTraP2 interpolated the bands from 209 k-points that symmetry leaves distinct, and misses further points near the edges by about 1 meV. The crystal's lattice planes lie up to 8.2 Å apart, so each k-point near a band edge was put on a line of 12 across the zone, at right angles to those planes. As a check, the sums were repeated with lines of half as many, and with a Fourier series that is smoother from one line to the next, each time with other random shifts. That changes the given tables of Seebeck coefficients and conductivities by 1% or less, with a coefficient's size taken as at least 86 μV/K and at most 500.", "The undoped crystal's own electrons and holes change the coefficient by 10 μV/K or more up to 10¹⁸ per cm³ at 900 K, and the second set's often at heavier doping and lower temperature too. Those values hang on the gap, and on giving electrons and holes the same relaxation time.", "The undoped values hang on the gap, and the coefficient above all on the assumption that electrons and holes have the same relaxation time. At 600 K they hold only for a perfect crystal, since a real one's defects can outnumber so few carriers. At 300 K so few carriers cross the gap that they aren't given.", "A null Seebeck coefficient at one doping is where the Fermi level would lie over 0.5 eV beyond the gap, which wasn't calculated.", "The remaining notes are on the crystal's structure and ground state.", "In r²SCAN, a gap as narrow as this crystal's is often half the real one, or less."]}, "run_times": {"this_property": ["r²SCAN+SOC single point with band energies, 3 runs (7 atoms, 192 k-points): from 11 s (bands at 56 k-points) to 19 s (bands at 50 k-points) on 16 vCPUs (Intel Xeon), summing to 44 s.", "r²SCAN+SOC single point with band energies (7 atoms, 192 k-points, bands at 15 k-points): 10 s on 4 vCPUs (Intel Xeon).", "Gaussian-process model of a hybrid's correction to the bands, 3 runs: 1 to 2 s each on 4 vCPUs (AMD EPYC), summing to 4 s.", "HSE06+SOC single point with band energies, 2 runs (7 atoms, 64 k-points, light settings): 22 s (bands at 28 k-points) and 23 s (bands at 20 k-points) on 16 vCPUs (AMD EPYC).", "r²SCAN+SOC single point with band energies (7 atoms, 192 k-points, bands at 85 k-points): 48 s on 16 vCPUs (Intel Xeon).", "BoltzTraP2, band interpolation and Boltzmann transport, 3 runs (7 atoms, 5 bands): from 11 s (152 irreducible k-points) to 14 s (209 irreducible k-points) on 4 vCPUs (AMD EPYC), summing to 37 s.", "BoltzTraP2, band interpolation and search for valleys (7 atoms, 5 bands, 130 irreducible k-points): 3 s on 4 vCPUs (AMD EPYC).", "Together these used 40 vCPU-minutes."]}}